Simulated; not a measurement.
{"formula": "SrEr2S4", "space_group": "Pnma", "property": "lattice thermal conductivity", "of": {"temperature_K": 300}, "method": {"name": "the phonons' Boltzmann equation with three-phonon, four-phonon and isotope scattering, and wave-like tunnelling between branches, on forces from r²SCAN", "program": "Our DFT code, phono3py 4.13 and FourPhonon 1.3, with our own scripts for the force constants", "known_error": "In our test of r²SCAN near 300 K on 44 crystals that are bonded in three dimensions, it lay typically 13% above single crystals' measured values and 50% above polycrystals', and one in ten was off by a factor of 2."}, "notes": ["The crystal is taken as perfectly ordered, and any mixing of its elements on one kind of site, as in a solid solution, would usually lower the conductivity, and greatly if their masses differ widely.", "The conductivity is a mean over directions, for the perfect lattice as it is at 0 K, whether or not that survives to this temperature.", "The force constants were fitted to the forces in 50 randomly displaced supercells, with Born charges found by perturbation theory in our DFT code with r²SCAN.", "The strongest bonds set the cubic forces' share, which says little of a loosely held atom.", "The carriers' medians are weighted by the heat that each mode carries, and that of the free path needn't be the product of the other two. These medians follow whichever modes still carry the heat, so more scattering can raise them.", "The carriers' speed along a direction is only its part that way, and the figures that name no direction are of the mean.", "Branches are counted from the lowest at each wavevector.", "The phonons' mesh has 195 wavevectors, and a listed mode's share of the heat is that of all its equivalent wavevectors together. The modes nearest Γ also stand for the longer waves that the mesh misses, so their shares, and those of the lowest frequencies, depend on the mesh.", "Tunnelling between branches is in the conductivity, and is left out of the shares of the heat and of the medians.", "The 4f levels of Er, which scatter phonons and hold heat in a real crystal, are left out.", "An element's sites are numbered in the order in which the structure lists them.", "Wavevectors q are in the reciprocal axes of the conventional cell.", "Our tests of these vibrations against measurement had no crystal with a partly filled 4f shell in the core.", "The remaining notes are on the crystal's structure and ground state.", "Er is calculated as trivalent, with its 4f electrons held in the core, so their moment and levels are left out. Its PAW file is pslibrary's, regenerated with an added f projector that was set by agreement with VASP.", "The gap in r²SCAN is usually too narrow, but the 4f levels that are left out, above all Pr's and Tb's, can really lie inside a wide gap, and make the real one narrower still."], "values": {"conductivity_W_per_m_K": 2.6, "conductivity_by_axis_W_per_m_K": {"a": 1.6, "b": 4.1, "c": 2.2}, "isotopically_pure_conductivity_W_per_m_K": 2.7, "conductivity_in_100_nm_grains_W_per_m_K": 1.8, "conductivity_by_axis_within_one_100_nm_grain_W_per_m_K": {"a": 1.1, "b": 2.9, "c": 1.4}, "frequency_below_which_heat_is_carried_in_100_nm_grains_cm-1": {"50%": 54, "90%": 118}, "percent_of_heat_by_the_lowest_three_branches_in_100_nm_grains": 40, "lattice_thermal_diffusivity_mm2_per_s": 1.6, "isochoric_heat_capacity_MJ_per_m3_K": 1.61, "heat_carriers": {"median_free_path_nm": 38, "median_speed_km_per_s": 2.2, "median_lifetime_ps": 12, "percent_of_heat_capacity_that_carries_half_the_heat": 0.63}, "heat_carriers_along_the_best_direction": {"median_speed_km_per_s": 1.6, "median_lifetime_ps": 9.8, "percent_of_heat_capacity_that_carries_half_the_heat": 0.84}, "heat_carriers_along_the_worst_direction": {"median_speed_km_per_s": 1.6, "median_lifetime_ps": 18, "percent_of_heat_capacity_that_carries_half_the_heat": 0.31}, "frequency_below_which_heat_is_carried_cm-1": {"50%": 42, "90%": 105}, "percent_of_heat_by_frequency_cm-1": {"0 to 40": 48, "40 to 60": 20, "60 to 80": 15, "80 to 100": 6, "100 to 120": 5, "120 to 140": 2, "over 140": 4}, "percent_of_heat_by_branch": {"1": 16, "2": 22, "3": 14, "4": 7, "5": 6, "6": 4, "7 to 84": 31}, "modes_that_carry_the_most_heat": [{"branch": 3, "at": "q = (0, 1/13, 0)", "equivalent_wavevectors": 2, "frequency_cm-1": 32, "speed_km_per_s": 4.8, "lifetime_ps": 63, "percent_of_heat": 6.7}, {"branch": 2, "at": "q = (0, 1/13, 1/3)", "equivalent_wavevectors": 4, "frequency_cm-1": 27, "speed_km_per_s": 2.5, "lifetime_ps": 64, "percent_of_heat": 3.6}, {"branch": 2, "at": "q = (1/5, 1/13, 1/3)", "equivalent_wavevectors": 8, "frequency_cm-1": 30, "speed_km_per_s": 2.5, "lifetime_ps": 39, "percent_of_heat": 3.6}, {"branch": 4, "at": "q = (0, 0, 1/3)", "equivalent_wavevectors": 2, "frequency_cm-1": 38, "speed_km_per_s": 4.4, "lifetime_ps": 28, "percent_of_heat": 3.2}, {"branch": 3, "at": "q = (1/5, 1/13, 0)", "equivalent_wavevectors": 4, "frequency_cm-1": 39, "speed_km_per_s": 4.3, "lifetime_ps": 21, "percent_of_heat": 3.0}, {"branch": 5, "at": "q = (1/5, 0, 1/3)", "equivalent_wavevectors": 4, "frequency_cm-1": 43, "speed_km_per_s": 4.1, "lifetime_ps": 15, "percent_of_heat": 2.3}, {"branch": 6, "at": "q = (1/5, 1/13, 1/3)", "equivalent_wavevectors": 8, "frequency_cm-1": 53, "speed_km_per_s": 3.7, "lifetime_ps": 11, "percent_of_heat": 2.2}, {"branch": 5, "at": "q = (0, 1/13, 1/3)", "equivalent_wavevectors": 4, "frequency_cm-1": 49, "speed_km_per_s": 4.4, "lifetime_ps": 12, "percent_of_heat": 2.1}], "heat_capacity_weighted_anharmonic_linewidth_percent_of_frequency": 2.0, "cubic_forces_at_classical_thermal_displacements_percent_of_harmonic": 18, "four_phonon_percent_of_heat_carrying_phonons_scattering": 7, "tunnelling_percent_of_conductivity": 7}, "structure": {"cell": {"a": 11.975, "b": 3.95, "c": 14.222}, "sites": [["Sr", "4c", 0.2412, 0.25, 0.1627], ["Er", "4c", 0.0649, 0.25, 0.3895], ["Er", "4c", 0.0819, 0.25, 0.8999], ["S", "4c", 0.0867, 0.25, 0.5773], ["S", "4c", 0.2941, 0.25, 0.8288], ["S", "4c", 0.3722, 0.25, 0.5276], ["S", "4c", 0.475, 0.25, 0.2841]], "relaxed_in": "r²SCAN", "starting_structure": "a calculated one from the Materials Project"}, "ground_state": {"method": "r²SCAN", "program": "our DFT code", "energy_above_hull_meV_per_atom": 0, "magnetic_order_without_4f_moments": "none"}, "notes_on_the_results": {"notes": ["The conductivity would be 7% higher without four-phonon scattering, and 1% lower in the relaxation-time approximation.", "Our own correction for the longest sound waves, which phono3py's mesh samples poorly, gives 16% of the conductivity.", "The grains' walls are taken to scatter every phonon. The conductivity in grains includes 0.18 W/(m K) of tunnelling, which was calculated again with the walls' scattering added to the modes' widths. The values by axis within one grain include tunnelling.", "Tunnelling isn't calculated again for the mean values without four-phonon scattering and with one isotope of each element, but is held at 0.18 W/(m K).", "By the fitted force constants, the lowest optical mode at Γ is 43 cm⁻¹, moving the atoms mostly along a, with 70% of its kinetic energy on Er (43% on Er1 and 26% on Er2), 19% on S and 11% on Sr; and the lowest mode of the waves that double the cell, at q = (0, 0, 1/2), is 26 cm⁻¹, moving the atoms mostly along a, with 63% of its kinetic energy on Er (33% on Er1 and 29% on Er2), 22% on S and 15% on Sr. Under 40 cm⁻¹ the fit can be off by tens of cm⁻¹, and can hide a weak instability. A mode can be low because its atoms are heavy, so these shares needn't show which atom is held most loosely.", "A separate calculation of its harmonic spectrum, by frozen waves, found no imaginary mode at its own wavevectors."]}, "run_times": {"this_property": ["Drawing of randomly displaced supercells: 2 s on 4 vCPUs (AMD EPYC).", "Our DFT code, r²SCAN single point, 54 runs: from 18 s (112 atoms, 2 k-points) to 1.8 min (140 atoms, 2×2×2 k-mesh) on 16 vCPUs (AMD EPYC), summing to 33 min.", "Our DFT code, r²SCAN DFPT permittivity and Born charges with their ground state (28 atoms, 24 k-points, 160-point k-mesh for the field's response in a reduced basis): 11 min on 16 vCPUs (AMD EPYC).", "phono3py and FourPhonon, phonon Boltzmann transport with three-phonon scattering and randomly sampled four-phonon processes, after a fit of force constants to given forces (28 atoms, 195 three-phonon q-points): 7.4 min on 16 vCPUs (AMD EPYC).", "Together these used 14 vCPU-hours."]}}